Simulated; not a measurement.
{"formula": "Ta2CoB2", "space_group": "P4/mbm", "property": "plasma frequency and Fermi velocity", "method": {"name": "r²SCAN", "program": "The DFT code and BoltzTraP2 26.3.1", "known_error": "In our tests on 28 metals, its plasma frequencies missed the measured ones by 13% in the median and were mostly too high, most of all in the magnets Fe and FeSn, at 1.7 and 2.6 times the measured."}, "notes": ["BoltzTraP2 interpolated the bands from 1518 irreducible k-points. The sums over the Fermi surface are at 300 K, without spin–orbit coupling. The plasma frequency is Drude's, unscreened. All electrons are taken to have one mean free path λ, which isn't calculated. Correlations that make electrons heavier are left out.", "These are the figures of the magnetic order that is given, and can change much with that order.", "The remaining notes are on the crystal's structure and ground state.", "r²SCAN puts the magnetic metals Cr, Fe and Co too low in energy beside many of their compounds, so one that has been made can seem unstable, most of all where that element is among its competing phases.", "r²SCAN can give a metal moments that are too large, or that the real one lacks, and can choose the wrong order."], "caution": "The crystal's structure or ground state is in some doubt; see the notes after the results.", "structure": {"cell": {"a": 5.815, "c": 3.302}, "sites": [["Ta", "4g", 0.1813, 0.6813, 0], ["Co", "2b", 0, 0, 0.5], ["B", "4h", 0.3908, 0.8908, 0.5]], "relaxed_in": "r²SCAN", "starting_structure": "a calculated one from the Alexandria database"}, "values": {"plasma_frequency_eV": 2.83, "rms_fermi_velocity_1e5_m_per_s": 3.28, "resistivity_times_mean_free_path_1e-16_ohm_m2": 21.6, "lowest_plasma_frequency_eV": 2.69, "highest_plasma_frequency_eV": 3.1, "resistivity_times_mean_free_path_along_best_axis_1e-16_ohm_m2": 18.3, "resistivity_times_mean_free_path_along_worst_axis_1e-16_ohm_m2": 23.8}, "ground_state": {"method": "r²SCAN", "program": "dft", "energy_above_hull_meV_per_atom": 18, "magnetic_order": "antiferromagnetic", "kind_of_order_is_decided_in_this_method": false}, "notes_on_the_results": {"notes": ["The plasma frequency is 2.69 eV in the ab plane and 3.10 along c, with a root mean square of 2.83. On their own k-mesh, these sums have 0.32 states per eV and atom at the Fermi level.", "The resistivity times λ is 23.8 × 10⁻¹⁶ Ω m² in the ab plane and 18.3 along c, with a harmonic mean of 21.6.", "The remaining notes are on the crystal's structure and ground state.", "The magnetic order is undecided, since the lowest states are too close to rank with confidence."]}, "run_times": {"this_property": ["r²SCAN single point with band energies, 13 runs (20 atoms, 360 k-points, spin-polarised): from 20 s (bands at 231 k-points) to 91 s (bands at 320 k-points) on 16 vCPUs, summing to 12 min.", "BoltzTraP2, band interpolation and Boltzmann transport, 5 runs (20 atoms, 18 bands): from 4 s (45 irreducible k-points) to 22 s (1,518 irreducible k-points) on 4 vCPUs (AMD EPYC), summing to 46 s.", "Together these used 3.3 vCPU-hours."]}}